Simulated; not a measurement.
{"formula": "Rh4ZnAl3", "space_group": "Pmmm", "property": "plasma frequency and Fermi velocity", "method": {"name": "r²SCAN", "program": "The DFT code and BoltzTraP2 26.3.1", "known_error": "In our tests on 28 metals, its plasma frequencies missed the measured ones by 13% in the median and were mostly too high, most of all in the magnets Fe and FeSn, at 1.7 and 2.6 times the measured."}, "notes": ["BoltzTraP2 interpolated the bands from 336 irreducible k-points. The sums over the Fermi surface are at 300 K, without spin–orbit coupling. The plasma frequency is Drude's, unscreened. All electrons are taken to have one mean free path λ, which isn't calculated. Correlations that make electrons heavier are left out."], "values": {"plasma_frequency_eV": 4.5, "rms_fermi_velocity_1e5_m_per_s": 7.43, "resistivity_times_mean_free_path_1e-16_ohm_m2": 21.2, "lowest_plasma_frequency_eV": 4.3, "highest_plasma_frequency_eV": 4.68, "resistivity_times_mean_free_path_along_best_axis_1e-16_ohm_m2": 18.7, "resistivity_times_mean_free_path_along_worst_axis_1e-16_ohm_m2": 24.8}, "structure": {"cell": {"a": 2.975, "b": 4.215, "c": 8.418}, "sites": [["Rh", "1a", 0, 0, 0], ["Rh", "1c", 0, 0, 0.5], ["Rh", "2r", 0, 0.5, 0.2553], ["Zn", "1f", 0.5, 0.5, 0], ["Al", "1h", 0.5, 0.5, 0.5], ["Al", "2s", 0.5, 0, 0.2473]], "relaxed_in": "r²SCAN", "starting_structure": "a calculated one from the Alexandria database"}, "ground_state": {"method": "r²SCAN", "program": "dft", "energy_above_hull_meV_per_atom": 1, "magnetic_order": "none"}, "notes_on_the_results": {"notes": ["The plasma frequency is 4.68 eV along a, 4.50 along b and 4.30 along c, with a root mean square of 4.50. On their own k-mesh, these sums have 0.18 states per eV and atom at the Fermi level.", "The resistivity times λ is 18.7 × 10⁻¹⁶ Ω m² along a, 21.0 along b and 24.8 along c, with a harmonic mean of 21.2."]}, "run_times": {"this_property": ["r²SCAN single point with band energies (8 atoms, 420 k-points, bands at 138 k-points): 20 s on 4 vCPUs (AMD EPYC).", "r²SCAN single point with band energies, 2 runs (8 atoms, 420 k-points): 9 s (bands at 336 k-points) and 10 s (bands at 320 k-points) on 16 vCPUs (AMD EPYC).", "BoltzTraP2, band interpolation and Boltzmann transport, 2 runs (8 atoms): 9 s (6 bands, 138 irreducible k-points) and 11 s (7 bands, 336 irreducible k-points) on 4 vCPUs (AMD EPYC).", "Together these used 7.7 vCPU-minutes."]}}